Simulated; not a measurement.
{"formula": "CoNiSb4", "space_group": "P2/m", "property": "relaxed structure and formation energy", "method": {"name": "r²SCAN", "program": "dft", "known_error": "On compounds other than oxides and halides in our tests, it missed measured formation enthalpies by 0.06 eV per atom and volumes by 1.6% on average. Its competing phases and elements may have used any of our builds. Put on one zero, their energies agreed within 0.13 meV per atom in nine of ten, but about one magnetic run in fifty ended in another state."}, "notes": ["A learned potential took the relaxation's first steps, and DFT finished it. No distortion of lower symmetry was looked for, except any that an order of spins or orbitals brings, so the crystal may be unstable against one.", "The values with spin–orbit coupling rest on a further run, with no atom moved. All the others leave it out.", "The hull is built from a list of measured and predicted phases of these elements, in the same method. Most of those were relaxed by a learned potential and then loosely by DFT, which in a few left the potential's cell as it was.", "In our tests the cohesive energies of 22 transition metals missed by 0.4 eV per atom on average, and a compound carries its elements' errors in proportion.", "The states at the Fermi level are averaged over about 0.1 eV.", "A label such as Sb1 counts that element's sites, in the structure's order.", "Our list of phases has no other structure of this formula, so none was compared.", "r²SCAN puts the magnetic metals Cr, Fe and Co too low in energy beside many of their compounds, so one that has been made can seem unstable, most of all where that element is among its competing phases. In our tests, the formation energies of CoSb, Co₂P, Zr₂Co, HfCo₂, FeGe, FeSi and Cr₃Si lay about 0.1 to 0.2 eV per atom above measured ones, but those of Pt's alloys with Cr or Fe (CrPt₃, FePt, FePt₃ and Fe₃Pt) lay about as far below."], "values": {"formation_energy_eV_per_atom": -0.147, "energy_above_hull_meV_per_atom": 33, "cohesive_energy_eV_per_atom": 3.41, "band_gap_eV": 0.0, "states_at_fermi_level_per_eV_per_atom": 0.26, "unenhanced_sommerfeld_coefficient_mJ_per_K2_per_mol_of_atoms": 0.62, "density_g_per_cm3": 8.09, "volume_Å3_per_atom": 20.68, "magnetic_order": "none", "formation_energy_with_spin_orbit_eV_per_atom": -0.144, "band_gap_with_spin_orbit_eV": 0.0, "states_at_fermi_level_with_spin_orbit_per_eV_per_atom": 0.26, "dimensions_of_bonding": 3, "is_polar": false, "nearest_neighbours_Å": {"Co–Sb": 2.51, "Ni–Sb": 2.56}, "neighbours": {"Co": "6 Sb (2 at 2.51 and 4 at 2.54 Å) [octahedron, angles 86 to 94°]", "Ni": "6 Sb (2 at 2.56 and 4 at 2.57 Å) [octahedron]", "Sb1": "1 Co at 2.51 Å, 2 Ni at 2.57 Å and 1 Sb at 2.88 Å", "Sb2": "2 Co at 2.54 Å, 1 Ni at 2.56 Å and 1 Sb at 2.87 Å"}, "shortest_distances_of_other_pairs_Å": {"Co–Co": 3.71, "Ni–Ni": 3.71}, "lowest_mixture_of_other_formulas": [{"formula": "CoSb3", "space_group": "Im-3", "share_of_atoms": 0.667, "formation_energy_eV_per_atom": -0.142, "structure_is_from": "the Materials Project"}, {"formula": "NiSb", "space_group": "P6_3/mmc", "share_of_atoms": 0.333, "formation_energy_eV_per_atom": -0.255, "structure_is_from": "the Materials Project"}], "energy_above_that_mixture_meV_per_atom": 33}, "structure": {"cell": {"a": 5.288, "b": 3.71, "c": 6.323, "beta": 89.87}, "sites": [["Co", "1a", 0, 0, 0], ["Ni", "1h", 0.5, 0.5, 0.5], ["Sb", "2m", 0.2098, 0, 0.6444], ["Sb", "2n", 0.284, 0.5, 0.1377]], "relaxed_in": "r²SCAN", "before_relaxation": {"source": "a calculated one from the Open Quantum Materials Database", "space_group": "P2/m", "cell": {"a": 5.467, "b": 3.598, "c": 6.363, "beta": 90}, "sites": [["Co", "1a", 0, 0, 0], ["Ni", "1h", 0.5, 0.5, 0.5], ["Sb", "2m", 0.2052, 0, 0.6447], ["Sb", "2n", 0.2886, 0.5, 0.1383]]}}, "notes_on_the_results": {"notes": ["The formation energy is relative to ferromagnetic fcc Co (lower in r²SCAN than its usual form), ferromagnetic fcc Ni and rhombohedral Sb.", "The relaxed crystal is itself among the listed phases, one from OQMD.", "No lower state came from starting with parallel or opposed spins."]}, "run_times": {"relaxation_and_ground_state": ["The learned potential PET-OMat, first guess at the structure, which DFT may not use (6 atoms): 10 s on 4 vCPUs (AMD EPYC).", "r²SCAN single point, 8 runs (6 atoms): from 10 s (280 k-points, light settings) to 21 s (700 k-points) on 4 vCPUs (AMD EPYC), summing to 1.9 min.", "r²SCAN single point, 5 runs (12 atoms, spin-polarised, light settings): from 13 s (144 k-points) to 18 s (147 k-points) on 16 vCPUs (AMD EPYC), summing to 72 s.", "r²SCAN relaxation, 2 runs (6 atoms): 13 s (288 k-points, 8 steps) and 22 s (700 k-points, 6 steps) on 16 vCPUs (AMD EPYC).", "r²SCAN single point with band energies (6 atoms, 360 k-points, bands at 484 k-points): 12 s on 16 vCPUs (AMD EPYC).", "r²SCAN single point with density of states (6 atoms, 160 k-points, 1,280-point k-mesh for the density of states): 8 s on 16 vCPUs (AMD EPYC).", "r²SCAN+SOC single point with density of states (6 atoms, 160 k-points, 1,280-point k-mesh for the density of states): 25 s on 16 vCPUs (AMD EPYC).", "Together these used 49 vCPU-minutes."]}}